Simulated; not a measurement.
{"formula": "VCoGe", "space_group": "F-43m", "property": "piezoelectric response", "method": {"name": "r²SCAN, from the Berry phases and stresses of strained cells, the Born charges and the vibrations at Γ, at 0 K", "program": "dft", "known_error": "In our tests of r²SCAN on three crystals like wurtzite, d₃₃ was 2 to 20% from the measured one, and a soft crystal's coefficients, or those whose electrons' and atoms' parts largely cancel, can be much further off."}, "notes": ["The coefficients are the independent ones of one domain, in Voigt's notation, with x along a and y in the plane of a and b. e is for a held strain, and d for a free crystal. Both change sign in the inverted crystal.", "The remaining notes are on the crystal's structure and ground state.", "In an intermetallic compound, boride, carbide or silicide of a transition metal, the gap in r²SCAN can be too wide as well as too narrow."], "structure": {"cell": {"a": 5.469}, "sites": [["V", "4a", 0, 0, 0], ["Co", "4c", 0.25, 0.25, 0.25], ["Ge", "4b", 0.5, 0.5, 0.5]], "relaxed_in": "r²SCAN", "starting_structure": "a calculated one from the Open Quantum Materials Database"}, "values": {"largest_longitudinal_e_C_per_m2": 1.92, "largest_longitudinal_d_pC_per_N": 9.3, "largest_shear_d_pC_per_N": 16.2, "size_of_hydrostatic_d_pC_per_N": 0.0, "largest_longitudinal_g_mV_m_per_N": 24.5, "largest_thickness_coupling_k2_percent": 3.0, "largest_shear_thickness_coupling_k2_percent": 7.0, "largest_clamped_film_e31f_C_per_m2": 1.85, "largest_harvesting_figure_GPa": 9.3, "e_C_per_m2": {"e14": -1.66}, "d_pC_per_N": {"d14": -16.2}, "elastic_constants_GPa": {"C11": 322, "C12": 131, "C44": 103}}, "ground_state": {"method": "r²SCAN", "program": "dft", "energy_above_hull_meV_per_atom": 0, "magnetic_order": "none"}, "notes_on_the_results": {"notes": ["The longitudinal e is largest in size along [111], at −1.92 C/m². Of that, −0.91 comes from the electrons with the atoms held, and −1.01 from the atoms' shifts, to which the vibration at 300 cm⁻¹ (66% Co, 22% V and 12% Ge, by kinetic energy) gives −1.40.", "A plate's most nearly longitudinal thickness vibration has a coupling k² of up to 3.0%, with the plate's normal along [111]. Along it, the static permittivity with the cell held is 40.1, and the stiffness against stretching is 331 GPa. A shear thickness vibration's k² is up to 7.0%, with the normal along [110]. Its motion is along (x, y, z) = (0.00, 0.00, 1.00), with an e of 1.66 C/m² in size and a stiffness at zero field of 103 GPa. The static permittivity along that normal is 40.1.", "In a film that its substrate holds in the plane, the transverse coefficient e₃₁,f, which is the charge on its faces for a stretch in the plane, is up to 1.85 C/m² in size, with the film's normal along (x, y, z) = (0.44, 0.44, 0.78). With that normal, e₃₁,f is +1.85 C/m² for a stretch along (x, y, z) = (0.71, −0.71, 0.00), against +0.82 for one across that. Of the +1.85, +0.88 comes from the electrons with the atoms held, and +0.97 from the atoms' shifts, to which the vibration at 300 cm⁻¹ (66% Co, 22% V and 12% Ge, by kinetic energy) gives +1.35. The harvesting figure e₃₁,f²/ε is up to 9.3 GPa, with the normal along (x, y, z) = (0.45, 0.45, 0.77), where the film's relative permittivity is 41.7.", "In size, the largest longitudinal d is 9.3 pC/N, along [111]. The largest voltage coefficient g of a plate with electrodes on its faces, which is d over the free crystal's permittivity, both along its normal, is 24.5 mV m/N, along [111]. The largest shear coefficient of any cut is 16.2 pC/N in size, with the field along [001], and the shear in the plane normal to the field. The crystal isn't polar, so an equal pressure on all sides gives no polarisation."]}, "run_times": {"this_property": ["r²SCAN DFPT Γ-point phonons, permittivity and Born charges with their ground state (3 atoms, 7×7×7 k-mesh, further k-points of its own for the field's response): 19 s on 4 vCPUs (Intel Xeon).", "r²SCAN single point with Berry-phase polarisation, 3 runs (3 atoms, 9×9×9 k-mesh): 5 to 27 s each on 4 vCPUs, summing to 58 s.", "Together these used 5.1 vCPU-minutes."]}}